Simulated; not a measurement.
{"formula": "Si", "space_group": "I-43m", "property": "orbital make-up of the electronic states", "method": {"name": "r²SCAN, with Löwdin's projections of the states", "program": "our DFT code", "known_error": "In our tests on 61 crystals, our DFT code and VASP agreed within 0.05 eV on a centre and 1 point on a share nine times in ten, but another choice of orbitals often changes a share by 10 to 60% of itself, and typically moves a centre by 0.1 eV, or by 0.3 for an early metal's d and 0.7 for a metal's p."}, "notes": ["Our DFT code projects the states on free atoms' orbitals, made orthogonal by Löwdin's method, and our own script averages over energy, so counts and shares are approximate.", "A shell's centre is the mean energy of the middle 80% of its filled states, over all its element's atoms, and its marks are the means around their 10% and 90% points. Its count includes its share of the bonds, so a formally empty shell has one too.", "Energies are from the valence-band top, and states are counted down to −17 eV. A shell may have gaps between its marks, so its centre is a mean and needn't be a level. Weight in a distant band can pull a mark far out, and the centre too.", "The shares of the highest filled and the lowest empty state are means over any states that are degenerate with them. Those within 0.3 eV can differ, since a flatter band nearby can outweigh that state.", "The rest of the states lies in shells that aren't named, such as most elements' outer s, or in no orbital, as between the atoms.", "The remaining notes are on the crystal's structure and ground state.", "The gap in r²SCAN is typically 20 to 30% too narrow, by our tests."], "caution": "The crystal's structure or ground state is in some doubt; see the notes after the results.", "values": {"filled_shells": {"Si 3p": {"electrons_per_atom": 2.8, "centre_eV": -2.93, "lower_mark_eV": -8.0, "upper_mark_eV": -0.6}}, "shares_within_0.3_eV_of_the_valence_band_top_percent": {"Si 3p": 96, "the rest": 4}, "shares_within_0.3_eV_of_the_conduction_band_bottom_percent": {"Si 3p": 65, "the rest": 35}, "shares_of_the_highest_filled_state_percent": {"Si 3p": 98, "the rest": 2}, "shares_of_the_lowest_empty_state_percent": {"Si 3p": 66, "the rest": 34}}, "structure": {"cell": {"a": 10.061}, "sites": [["Si", "2a", 0, 0, 0], ["Si", "8c", 0.1357, 0.1357, 0.1357], ["Si", "12d", 0.25, 0.5, 0], ["Si", "24g", 0.0847, 0.0847, 0.3567]], "relaxed_in": "r²SCAN", "starting_structure": "a calculated one from the Alexandria database"}, "ground_state": {"method": "r²SCAN", "program": "our DFT code", "energy_above_hull_meV_per_atom": 108, "magnetic_order": "none"}, "notes_on_the_results": {"notes": ["The remaining notes are on the crystal's structure and ground state.", "Another structure of this formula, a measured one (COD 4104917) in space group Fd-3m, lies 108 meV per atom below the crystal."]}, "run_times": {"this_property": ["Our DFT code, r²SCAN single point with density of states (23 atoms, 4×4×4 k-mesh, 8×8×8 k-mesh for the density of states): 21 s on 16 vCPUs (AMD EPYC)."]}}